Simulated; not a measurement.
{"formula": "TiS2", "space_group": "P6_3mc", "property": "orbital make-up of the electronic states", "method": {"name": "r²SCAN+rVV10, with Löwdin's projections of the states", "program": "our DFT code", "known_error": "In our tests on 61 crystals, our DFT code and VASP agreed within 0.05 eV on a centre and 1 point on a share nine times in ten, but another choice of orbitals often changes a share by 10 to 60% of itself, and typically moves a centre by 0.1 eV, or by 0.3 for an early metal's d and 0.7 for a metal's p."}, "notes": ["Our DFT code projects the states on free atoms' orbitals, made orthogonal by Löwdin's method, and our own script averages over energy, so counts and shares are approximate.", "A shell's centre is the mean energy of the middle 80% of its filled states, over all its element's atoms, and its marks are the means around their 10% and 90% points. Its count includes its share of the bonds, so a formally empty shell has one too.", "Energies are from the valence-band top, and states are counted down to −17 eV. A shell may have gaps between its marks, so its centre is a mean and needn't be a level. Weight in a distant band can pull a mark far out, and the centre too.", "The shares of the highest filled and the lowest empty state are means over any states that are degenerate with them. Those within 0.3 eV can differ, since a flatter band nearby can outweigh that state.", "The rest of the states lies in shells that aren't named, such as most elements' outer s, or in no orbital, as between the atoms. Most metals' empty p shells aren't projected on, so their neighbours' counts and shares take in part of that weight."], "caution": "The crystal's structure or ground state is in some doubt; see the notes after the results.", "values": {"filled_shells": {"Ti 3d": {"electrons_per_atom": 2.6, "centre_eV": null, "lower_mark_eV": null, "upper_mark_eV": -1.7}, "S 3p": {"electrons_per_atom": 4.5, "centre_eV": -3.0, "lower_mark_eV": -4.7, "upper_mark_eV": -1.3}}, "shares_within_0.3_eV_of_the_valence_band_top_percent": {"S 3p": 90, "Ti 3d": 8, "the rest": 1}, "shares_within_0.3_eV_of_the_conduction_band_bottom_percent": {"Ti 3d": 79, "S 3p": 16, "the rest": 5}, "shares_of_the_highest_filled_state_percent": {"S 3p": 99, "the rest": 1}, "shares_of_the_lowest_empty_state_percent": {"Ti 3d": 81, "S 3p": 13, "the rest": 5}}, "structure": {"cell": {"a": 3.411, "c": 11.697}, "sites": [["Ti", "2b", "1/3", "2/3", 0], ["S", "2a", 0, 0, 0.1205], ["S", "2b", "1/3", "2/3", 0.3801]], "relaxed_in": "r²SCAN+rVV10", "starting_structure": "a calculated one from the Open Quantum Materials Database"}, "ground_state": {"method": "r²SCAN+rVV10", "program": "our DFT code", "energy_above_hull_meV_per_atom": 6, "magnetic_order": "none"}, "notes_on_the_results": {"notes": ["Part of Ti 3d lies far down, among the s bands, which pull its lower mark down to −8.2 eV, and can pull its centre too, which comes out at −3.33 eV, so neither is given as a value.", "The remaining notes are on the crystal's structure and ground state.", "The crystal lies 6 meV per atom above another structure of this formula, one from the Materials Project in space group P-3m1.", "In r²SCAN+rVV10, a gap as narrow as this crystal's is often half the real one, or less."]}, "run_times": {"this_property": ["Our DFT code, r²SCAN+rVV10 single point with density of states (6 atoms, 300 k-points, 1,805-point k-mesh for the density of states): 10 s on 16 vCPUs (AMD EPYC)."]}}